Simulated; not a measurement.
{"formula": "BaW2TeO9", "space_group": "P2_1", "property": "electronic permittivity and Born charges", "method": {"name": "HSE06 perturbation theory, with the ions held, on the structure from r²SCAN", "program": "dft", "known_error": "In our tests of HSE06 on 19 crystals without moments, the electronic permittivity was typically 2% from the measured one, and at worst 35% too low."}, "notes": ["Those differ slightly, which adds to the error of any difference between the runs, and can by itself fail a check.", "The indices and the reflectance, at normal incidence, hold well below the gap and above the vibrations, and the polarisability is by Clausius and Mossotti's relation. A single permittivity is a mean over directions, and the single index and the reflectance follow from the mean electronic permittivity. The principal indices are listed lowest first, and the birefringence is their spread.", "Tensors have x along a and y in the plane of a and b, and a Born tensor is that of the atom at its site's listed position, with a row for each direction of the field. An element's sites are numbered in the structure's order.", "The structure's stability wasn't tested in HSE06.", "The values leave out spin–orbit coupling.", "The remaining notes are on the crystal's structure and ground state.", "A real form can lie above another if it is made at high pressure or temperature. DFT can also misrank two forms, as r²SCAN puts rutile above anatase, and hcp Co above bcc.", "In a wide-gap oxide of Ti, V, Nb, Ta, Mo or W, the gap in r²SCAN is typically 0 to 15% below the measured edge of absorption, by our tests."], "caution": "Some of these results are doubtful; see the notes after them.", "structure": {"cell": {"a": 5.518, "b": 7.471, "c": 8.914, "beta": 90.38}, "sites": [["Ba", "2a", 0.2339, 0, 0.4372], ["W", "2a", 0.2797, 0.5201, 0.2638], ["W", "2a", 0.2777, 0.6985, 0.8243], ["Te", "2a", 0.1231, 0.2588, 0.9134], ["O", "2a", 0.0117, 0.144, 0.7037], ["O", "2a", 0.0399, 0.4813, 0.8289], ["O", "2a", 0.0494, 0.3413, 0.1254], ["O", "2a", 0.2074, 0.6779, 0.0564], ["O", "2a", 0.2123, 0.7195, 0.6314], ["O", "2a", 0.2692, 0.3719, 0.416], ["O", "2a", 0.4668, 0.9047, 0.8562], ["O", "2a", 0.4826, 0.0463, 0.1712], ["O", "2a", 0.478, 0.6844, 0.3334]], "relaxed_in": "r²SCAN", "starting_structure": "a measured one from the Crystallography Open Database"}, "values": {"electronic_permittivity": 3.95, "refractive_index": 1.99, "principal_refractive_indices": [1.938, 1.984, 2.04], "birefringence": 0.102, "reflectance_below_the_gap": 0.109, "electronic_polarisability_Å3_per_formula_unit": 21.8, "electronic_permittivity_tensor": [[3.9, 0, 0.07], [0, 4.16, 0], [0.07, 0, 3.8]], "born_charges_e": [{"site": "Ba", "mean": 3.07, "tensor": [[2.63, -0.05, -0.11], [-0.03, 2.92, -0.21], [0.05, -0.5, 3.67]]}, {"site": "W1", "mean": 5.87, "tensor": [[6.68, -0.27, 0.01], [-1.15, 6.44, 0.53], [1.1, -0.07, 4.47]]}, {"site": "W2", "mean": 5.96, "tensor": [[6.17, 1.21, 0.27], [0.93, 6.85, 0.09], [-0.44, -0.26, 4.87]]}, {"site": "Te", "mean": 3.96, "tensor": [[2.97, 0.75, 0.42], [0.42, 4.43, 0.92], [-0.16, 0.42, 4.47]]}, {"site": "O1", "mean": -2.39, "tensor": [[-2.82, -1.07, -0.28], [-1.51, -2.12, -0.73], [-0.68, -0.52, -2.23]]}, {"site": "O2", "mean": -2.12, "tensor": [[-1.44, -1.12, 0.03], [-0.49, -3.58, 0.53], [-0.14, 0.53, -1.35]]}, {"site": "O3", "mean": -2.41, "tensor": [[-2.53, -1.03, -0.19], [-0.81, -2.26, -0.76], [0.36, -0.67, -2.43]]}, {"site": "O4", "mean": -2.12, "tensor": [[-1.87, 0.25, 0.15], [0.69, -1.65, 0.71], [0.38, 0.49, -2.84]]}, {"site": "O5", "mean": -1.83, "tensor": [[-1.13, -0.16, -0.61], [-0.12, -1.23, 0.44], [-0.48, 0.36, -3.12]]}, {"site": "O6", "mean": -1.79, "tensor": [[-1.07, 0.01, 0.07], [0.01, -2.19, 1.04], [0.02, 1.1, -2.11]]}, {"site": "O7", "mean": -2.6, "tensor": [[-3.36, -2.21, 0.45], [-2.11, -3.32, 0.34], [0.42, 0.3, -1.11]]}, {"site": "O8", "mean": -1.67, "tensor": [[-2.11, -0.73, 0.12], [-0.84, -2.01, 0.02], [0.13, -0.03, -0.88]]}, {"site": "O9", "mean": -1.94, "tensor": [[-2.11, -0.92, -0.34], [-0.7, -2.28, -0.59], [-0.57, -0.74, -1.41]]}]}, "ground_state": {"method": "r²SCAN", "program": "dft", "energy_above_hull_meV_per_atom": 8, "magnetic_order": "none"}, "notes_on_the_results": {"notes": ["The field's k-mesh was a little too coarse. So HSE06's response is corrected by two thirds of the change that r²SCAN shows from that mesh to a converged one, since HSE06's electronic permittivity changed by about that share in our tests. Uncorrected, the mean electronic permittivity is 3.91.", "The remaining notes are on the crystal's structure and ground state.", "The crystal lies 8 meV per atom above another structure of this formula, in space group Pnma."]}, "run_times": {"this_property": ["HSE06 single point (26 atoms, 8 k-points): 35 s on 16 vCPUs (AMD EPYC).", "HSE06 DFPT permittivity and Born charges with their ground state (26 atoms, 8 k-points): 13 min on 16 vCPUs (AMD EPYC).", "r²SCAN DFPT permittivity and Born charges with their ground state (26 atoms, 8 k-points): 81 s on 16 vCPUs (AMD EPYC).", "r²SCAN DFPT permittivity and Born charges with their ground state (26 atoms, 24 k-points, further k-points of its own for the field's response): 21 s on 16 vCPUs (AMD EPYC).", "Together these used 4.0 vCPU-hours."]}}